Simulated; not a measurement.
{"formula": "Li3PuAs2", "space_group": "P-3m1", "property": "band gap", "method": {"name": "HSE06, without phonons or spin–orbit coupling", "program": "dft"}, "notes": ["The run keeps the crystal's symmetry, so it could miss a gap that needs orbitals or charges to order.", "HSE06 exaggerates a metal's splitting of the spins, and can make a half-metal of one that really has no such gap, or no moments.", "The remaining notes are on the crystal's structure and ground state.", "A partly filled 5f shell has several states in r²SCAN, and a calculation can end in one that is up to 0.1 eV per atom above the lowest, with another gap and another ranking of the magnetic orders. In our tests, r²SCAN's volumes for metals with moments on plutonium ran from 6% too small to 10% too large.", "The ground state's moments on plutonium are the spins alone, without the orbital moments that spin–orbit coupling brings. The real moments on plutonium, and their order, may be quite different, and in many such metals they vanish.", "DFT can miss strong correlation in the 5f bands of plutonium, so the real states at the Fermi level may be quite different.", "r²SCAN can give a metal moments that are too large, or that the real one lacks, and can choose the wrong order."], "caution": "Some of these results are doubtful; see the notes after them.", "values": {"band_gap_eV": 0.0, "gap_of_one_spin_eV": 1.48}, "structure": {"cell": {"a": 4.278, "c": 6.878}, "sites": [["Li", "1a", 0, 0, 0], ["Li", "2d", "1/3", "2/3", 0.1442], ["Pu", "1b", 0, 0, 0.5], ["As", "2d", "1/3", "2/3", 0.7539]], "relaxed_in": "r²SCAN", "starting_structure": "a calculated one from the Open Quantum Materials Database"}, "ground_state": {"method": "r²SCAN", "program": "dft", "energy_above_hull_meV_per_atom": 0, "band_gap_eV": 0.0, "band_gap_with_spin_orbit_eV": 0.0, "magnetic_order": "ferromagnetic", "kind_of_order_is_decided_in_this_method": false}, "notes_on_the_results": {"notes": ["The valence and conduction bands overlap, by at least 0.08 eV.", "It is a half-metal in HSE06: the minority spin has a gap of 1.48 eV, with the Fermi level about 0.8 eV above the gap's lower edge.", "In r²SCAN it is a half-metal too.", "The remaining notes are on the crystal's structure and ground state.", "The magnetic order is undecided, since the lowest states are too close to rank with confidence.", "Spin–orbit coupling takes the ground state's density of states at the Fermi level from 0.09 to 0.00 per eV per atom."], "on_the_method": {"known_error": "In our tests HSE06 and r²SCAN disagreed on which magnets are half-metals, as on Co₂MnSi and Co₂FeSi, and we have no test of one spin's gap against measurement."}}, "run_times": {"this_property": ["HSE06 single point with band energies, 2 runs (6 atoms, 180 k-points, bands at 7 k-points, spin-polarised): 16 to 57 min each on 16 vCPUs (Intel Xeon).", "PBEsol+U single point, 4 runs (6 atoms, 24 k-points, spin-polarised): 7 to 20 s each on 4 vCPUs (Intel Xeon), summing to 51 s.", "PBEsol+U search for the lowest filling of the orbitals (6 atoms, 24 k-points, spin-polarised, light settings): 67 s on 4 vCPUs (Intel Xeon).", "HSE06 single point with band energies, with its SCF unconverged, 4 runs (6 atoms, 180 k-points, bands at 7 k-points, spin-polarised): 1.8 to 3.9 min each on 16 vCPUs (Intel Xeon), summing to 11 min.", "Together these used 22 vCPU-hours."]}}